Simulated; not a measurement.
{"material": "amorphous SiO₂/largely crystalline HfO₂ with an oxide layer of 50% Gd and 50% Ti", "family": "dipole layers between amorphous silica and largely crystalline hafnia", "design": {"dopant": "Gd", "codopant": "Ti", "share": 50}, "added_cations_1e14_per_cm2": {"Gd": 3.63, "Ti": 3.63}, "method": "Learned potentials made this structure. NEP89 quenched the two films, and PET-MAD relaxed them, and then, with every mass set to 25 u, melted the middle of the stack at 5000 K, held it at 3200 K for 4.5 ps, cooled it to 1400 K in 9 ps and then to 100 K, and relaxed it. r²SCAN in VASP at 420 eV (PAW, Γ point, dipole correction) then relaxed it for up to 12 steps, towards 0.12 eV/Å. Atoms tagged 0 stayed where the potentials put them, and those tagged 2 moved as one body. A threshold shift is the vacuum step of a blank, which is the same stack with a layer of HfO₂, less this stack's. The learned potential is poor for open 4f shells, so it melted Y in place of Gd, and only the DFT relaxation tells the two apart. There Gd is trivalent, with its 4f electrons held in the core, so their levels are left out of the gap. Our DFT code has no PAW file of Eu, Gd or Yb with 4f in the core, so VASP calculated these cells. The undoped ones are our DFT code's.", "check_against_measurements": "This method missed its check: for six elements, differences between mean shifts were 0.32 V off, where 0.25 was allowed and predicting no change gives 0.44. That supports a large change's direction, and not its size. The other quantities are unchecked. Measured with Gd alone, in other stacks: about −0.35 V from a cap of unknown dose, though +0.11 V without the gate's silicon overlayer (Caraveo-Frescas et al., Applied Physics Letters, 2012). Measured with Ti alone, in other stacks: about +0.25 V for 1 nm of its oxide (Maeng et al., Applied Physics Letters 96, 082905, 2010).", "limits": "There is no silicon channel, gate metal or fixed charge, and the layer was put at the interface by hand. The potentials have no explicit long-range electrostatics. PET-MAD's energies favour large dipoles more than r²SCAN's do, so it probably exaggerates differences between layers. The slab's free faces can set its gap. The melt's height is fixed by an assumed volume for each oxide, which the added thickness mostly repeats.", "note": "This is one small glass. Its step scatters from glass to glass by 0.6 to 1.2 V, depending on the layer, so only the mean of many is a prediction. A state's shares are of its weight inside VASP's PAW spheres, and another division would give other shares.", "zero_of_the_shifts": "The blank only adds HfO₂ to HfO₂, which should shift nothing, yet its vacuum step lies 0.26 ± 0.05 V from that of the stack with no layer, for an unknown cause. So the zero of these shifts is unsure by about that much, and those from the blank were mostly more negative than the measured ones.", "threshold_shift_of_all_cells_V": {"mean": -0.309, "standard_error": 0.072, "cells": 126, "mean_from_the_stack_with_no_layer": -0.04}, "r2SCAN": {"vacuum_step_hafnia_less_silica_eV": -1.951, "slab_gap_eV": 2.819, "highest_filled_state_shares": {"Si": 0.0, "O": 0.94, "Hf": 0.02, "Gd": 0.03, "Ti": 0.0}, "lowest_empty_state_shares": {"Si": 0.0, "O": 0.09, "Hf": 0.05, "Gd": 0.0, "Ti": 0.86}, "threshold_shift_V": 0.989, "largest_force_left_eV_per_angstrom": 0.152, "dopants": {"Gd": {"effective_coordination_number": 4.76, "oxygen_bond_angstrom": 2.284, "share_of_its_oxygens_on_Si": 0.4, "share_of_its_oxygens_on_Hf": 0.65}, "Ti": {"effective_coordination_number": 4.41, "oxygen_bond_angstrom": 1.88, "share_of_its_oxygens_on_Si": 0.41, "share_of_its_oxygens_on_Hf": 0.47}}, "Si_O_Si_bridges": 42, "oxygens_on_one_Si": 12, "O_O_bonds": 0}, "structure_from_the_learned_potentials": {"cell_angstrom": [10.5, 10.5, 29.0], "elements": "Si O Si O O Si Si O Si O O O O Si O Si O O O O Si O Si O O Si Si Si O O O O Si O O Si O O O Si O O O Si O Si O O O O O O O Si Si O O O O O O O Si Si Si O Si O O Si O O Hf Hf Hf Hf Hf O O O Hf Hf O Hf Hf O O O O O O Hf O O O O O O Hf Hf O Hf O O O O O O Hf O O O Hf O Hf O Hf Hf O O O O O Hf O Hf O O O O O Hf Hf O Hf Hf O O O O O O O O O O O O Gd O O O Ti O O O O Gd Ti O O Gd Gd O Ti Ti", "tags": "1111001010010000000001011110000101010010101000101011001100011111111100112221222221112211211212121111121211121212221211212212121212211221211121221111111111111111111111", "positions_angstrom": [[7.128, 4.763, 9.133], [7.914, 2.201, 12.592], [2.918, 1.049, 10.533], [4.461, 7.178, 15.88], [0.617, 8.298, 5.795], [5.634, 7.336, 8.475], [5.43, 4.306, 11.45], [6.863, 6.361, 8.925], [1.221, 7.303, 13.785], [8.092, 10.269, 7.871], [0.619, 5.64, 5.93], [4.868, 7.926, 9.731], [3.835, 1.949, 5.304], [0.667, 4.243, 6.761], [4.625, 6.351, 7.649], [8.202, 0.136, 6.277], [4.425, 3.103, 7.546], [7.179, 9.641, 5.465], [0.771, 4.534, 8.359], [8.822, 2.155, 8.505], [4.677, 1.736, 8.384], [5.783, 4.212, 9.861], [8.435, 2.931, 7.138], [2.303, 8.58, 10.046], [6.664, 5.119, 12.134], [2.654, 5.571, 11.737], [5.224, 9.472, 13.152], [1.352, 7.004, 6.391], [7.817, 1.752, 6.154], [5.42, 7.312, 5.303], [9.778, 3.491, 6.438], [10.234, 8.945, 10.269], [3.579, 0.453, 5.947], [4.143, 10.446, 13.84], [2.006, 3.444, 6.328], [3.848, 8.786, 10.615], [9.753, 10.49, 5.796], [1.272, 7.04, 8.024], [4.401, 8.501, 12.116], [5.799, 8.831, 5.869], [6.095, 0.18, 12.332], [2.869, 7.014, 5.842], [5.216, 2.834, 12.012], [7.788, 0.97, 8.92], [6.238, 1.427, 8.708], [0.658, 9.84, 6.292], [8.382, 4.328, 10.082], [2.009, 0.063, 5.738], [10.497, 6.403, 10.325], [0.725, 9.852, 7.901], [8.0, 0.657, 10.482], [8.603, 10.185, 12.923], [3.978, 0.544, 7.526], [3.627, 3.347, 6.15], [9.974, 7.653, 11.247], [1.483, 0.533, 9.987], [5.976, 8.555, 7.462], [4.214, 4.76, 5.551], [7.401, 4.099, 7.661], [2.296, 6.868, 12.624], [7.698, 6.474, 14.115], [4.038, 10.372, 10.443], [7.967, 5.892, 12.637], [1.096, 5.911, 9.211], [7.652, 0.631, 12.083], [4.218, 5.282, 11.825], [1.056, 9.552, 9.494], [8.45, 7.182, 11.709], [4.566, 9.791, 5.387], [4.319, 6.324, 6.047], [3.68, 2.129, 9.622], [2.399, 5.687, 10.127], [6.856, 4.42, 22.165], [9.443, 2.666, 23.264], [4.193, 9.669, 23.256], [2.812, 4.56, 18.37], [9.445, 9.666, 23.261], [8.296, 0.92, 23.689], [5.446, 6.167, 21.681], [2.725, 6.168, 21.876], [1.609, 4.419, 22.168], [4.303, 3.172, 15.841], [3.649, 6.439, 18.54], [0.312, 2.639, 19.589], [9.442, 6.165, 23.263], [5.487, 4.422, 23.64], [9.52, 4.161, 19.248], [3.753, 9.391, 18.344], [0.236, 7.921, 23.63], [0.951, 7.906, 19.95], [4.563, 3.512, 17.857], [1.609, 7.92, 22.16], [8.914, 9.246, 18.621], [8.295, 4.419, 23.692], [3.634, 1.398, 16.541], [0.236, 4.415, 23.637], [7.08, 2.674, 18.122], [1.437, 0.846, 20.049], [0.114, 6.083, 19.487], [2.738, 0.754, 18.084], [1.672, 2.681, 18.148], [6.858, 7.914, 22.162], [8.846, 4.218, 16.403], [2.722, 2.671, 21.88], [6.665, 0.911, 20.0], [4.139, 4.369, 20.039], [1.788, 4.39, 12.382], [0.198, 2.661, 21.682], [5.454, 2.765, 19.526], [7.977, 6.165, 21.87], [4.185, 1.154, 19.487], [5.443, 2.677, 21.68], [6.859, 0.919, 22.162], [2.722, 9.67, 21.868], [0.204, 9.752, 19.426], [5.485, 0.921, 23.629], [7.885, 0.746, 18.021], [5.281, 9.844, 19.523], [8.296, 7.912, 23.689], [6.715, 4.498, 19.976], [7.972, 2.671, 21.875], [3.046, 7.923, 23.687], [9.575, 1.161, 19.059], [4.193, 2.671, 23.266], [8.792, 6.559, 18.766], [1.607, 0.919, 22.162], [6.464, 6.128, 17.819], [3.046, 0.918, 23.687], [0.048, 7.999, 12.767], [0.195, 9.67, 21.676], [5.486, 7.92, 23.633], [5.278, 6.026, 19.576], [6.192, 6.484, 15.671], [3.045, 4.422, 23.697], [4.194, 6.17, 23.266], [7.921, 4.573, 18.109], [5.445, 9.665, 21.673], [8.206, 1.022, 16.142], [0.44, 6.092, 14.497], [2.754, 4.446, 16.299], [0.202, 6.164, 21.683], [1.417, 4.487, 20.052], [0.236, 0.914, 23.636], [7.969, 9.666, 21.879], [2.703, 1.526, 12.05], [1.115, 5.877, 17.787], [0.38, 2.84, 14.397], [6.022, 4.484, 15.594], [2.734, 7.878, 16.894], [9.106, 4.723, 12.757], [7.722, 7.848, 16.383], [6.299, 7.911, 19.884], [7.622, 7.987, 18.17], [3.192, 2.772, 14.116], [1.747, 8.248, 14.958], [6.259, 8.658, 14.071], [0.072, 2.572, 11.597], [0.558, 4.515, 15.804], [9.03, 3.366, 11.548], [5.664, 2.098, 14.643], [6.528, 9.694, 17.974], [7.735, 2.772, 14.961], [8.409, 8.613, 14.285], [1.265, 9.844, 17.78], [1.443, 2.757, 12.981], [4.448, 1.696, 13.29]]}, "structure_after_r2SCAN": {"cell_angstrom": [10.5, 10.5, 29.0], "elements": "Si O Si O O Si Si O Si O O O O Si O Si O O O O Si O Si O O Si Si Si O O O O Si O O Si O O O Si O O O Si O Si O O O O O O O Si Si O O O O O O O Si Si Si O Si O O Si O O Hf Hf Hf Hf Hf O O O Hf Hf O Hf Hf O O O O O O Hf O O O O O O Hf Hf O Hf O O O O O O Hf O O O Hf O Hf O Hf Hf O O O O O Hf O Hf O O O O O Hf Hf O Hf Hf O O O O O O O O O O O O Gd O O O Ti O O O O Gd Ti O O Gd Gd O Ti Ti", "tags": "1111001010010000000001011110000101010010101000101011001100011111111100112221222221112211211212121111121211121212221211212212121212211221211121221111111111111111111111", "positions_angstrom": [[7.13, 4.768, 9.121], [7.952, 2.165, 12.528], [2.928, 1.047, 10.53], [4.412, 7.661, 15.71], [0.617, 8.298, 5.795], [5.634, 7.336, 8.475], [5.435, 4.261, 11.419], [6.863, 6.361, 8.925], [1.247, 7.525, 13.608], [8.092, 10.269, 7.871], [0.619, 5.64, 5.93], [4.864, 7.912, 9.742], [3.835, 1.949, 5.304], [0.667, 4.243, 6.761], [4.625, 6.351, 7.649], [8.202, 0.136, 6.277], [4.425, 3.103, 7.546], [7.179, 9.641, 5.465], [0.771, 4.534, 8.359], [8.822, 2.155, 8.505], [4.677, 1.736, 8.384], [5.779, 4.215, 9.834], [8.435, 2.931, 7.138], [2.278, 8.591, 10.054], [6.652, 5.108, 12.112], [2.652, 5.566, 11.716], [5.279, 9.468, 13.126], [1.352, 7.004, 6.391], [7.817, 1.752, 6.154], [5.42, 7.312, 5.303], [9.778, 3.491, 6.438], [10.164, 8.93, 10.087], [3.579, 0.453, 5.947], [4.309, 10.494, 13.914], [2.006, 3.444, 6.328], [3.837, 8.803, 10.591], [9.753, 10.49, 5.796], [1.272, 7.04, 8.024], [4.34, 8.571, 12.118], [5.799, 8.831, 5.869], [6.162, 0.129, 12.296], [2.869, 7.014, 5.842], [5.284, 2.756, 11.93], [7.788, 0.97, 8.92], [6.238, 1.427, 8.708], [0.658, 9.84, 6.292], [8.386, 4.366, 10.079], [2.009, 0.063, 5.738], [10.505, 6.366, 10.272], [0.725, 9.852, 7.901], [8.038, 0.628, 10.461], [8.682, 10.129, 12.857], [3.978, 0.544, 7.526], [3.627, 3.347, 6.15], [9.991, 7.665, 11.09], [1.482, 0.534, 10.005], [5.976, 8.555, 7.462], [4.214, 4.76, 5.551], [7.401, 4.099, 7.661], [2.376, 6.858, 12.648], [7.762, 6.448, 14.057], [4.051, 10.379, 10.372], [7.988, 5.852, 12.589], [1.128, 5.901, 9.184], [7.711, 0.588, 12.063], [4.187, 5.168, 11.848], [1.046, 9.569, 9.472], [8.534, 7.152, 11.705], [4.566, 9.791, 5.387], [4.319, 6.324, 6.047], [3.669, 2.142, 9.618], [2.438, 5.722, 10.107], [6.845, 4.922, 21.873], [9.432, 3.168, 22.972], [4.182, 10.171, 22.964], [2.802, 5.039, 18.107], [9.434, 10.168, 22.969], [8.285, 1.422, 23.397], [5.436, 6.669, 21.388], [2.714, 6.67, 21.584], [1.598, 4.922, 21.876], [4.269, 3.635, 15.601], [3.623, 6.902, 18.316], [0.288, 3.138, 19.313], [9.431, 6.667, 22.971], [5.476, 4.924, 23.348], [9.516, 4.664, 19.028], [3.717, 9.887, 18.14], [0.226, 8.423, 23.338], [0.943, 8.404, 19.656], [4.52, 3.95, 17.599], [1.598, 8.422, 21.868], [8.911, 9.744, 18.347], [8.284, 4.922, 23.4], [3.579, 1.849, 16.312], [0.225, 4.917, 23.345], [7.067, 3.175, 17.91], [1.429, 1.357, 19.77], [0.11, 6.57, 19.218], [2.713, 1.238, 17.858], [1.61, 3.197, 17.85], [6.847, 8.416, 21.869], [8.828, 4.651, 16.226], [2.711, 3.173, 21.588], [6.653, 1.396, 19.737], [4.139, 4.849, 19.756], [1.643, 4.481, 12.315], [0.187, 3.164, 21.39], [5.44, 3.248, 19.253], [7.966, 6.667, 21.578], [4.191, 1.64, 19.218], [5.432, 3.179, 21.388], [6.848, 1.421, 21.87], [2.711, 10.172, 21.576], [0.18, 10.255, 19.155], [5.474, 1.423, 23.336], [7.879, 1.24, 17.797], [5.279, 10.337, 19.242], [8.285, 8.414, 23.397], [6.699, 4.995, 19.726], [7.961, 3.173, 21.583], [3.035, 8.425, 23.395], [9.557, 1.648, 18.854], [4.182, 3.173, 22.974], [8.786, 7.045, 18.538], [1.596, 1.421, 21.87], [6.438, 6.572, 17.568], [3.035, 1.42, 23.395], [0.209, 8.185, 12.472], [0.184, 10.172, 21.384], [5.476, 8.422, 23.341], [5.268, 6.51, 19.305], [6.118, 6.936, 15.421], [3.034, 4.924, 23.405], [4.183, 6.672, 22.974], [7.917, 5.061, 17.9], [5.434, 10.167, 21.381], [8.248, 1.582, 15.978], [0.179, 6.531, 14.343], [2.74, 4.923, 16.026], [0.191, 6.666, 21.391], [1.421, 4.976, 19.78], [0.225, 1.416, 23.344], [7.958, 10.168, 21.587], [2.74, 1.489, 12.066], [1.104, 6.339, 17.531], [0.433, 2.973, 14.345], [5.878, 4.93, 15.314], [2.662, 8.333, 16.732], [9.056, 4.617, 12.784], [7.765, 8.212, 16.15], [6.293, 8.4, 19.613], [7.616, 8.463, 17.928], [3.216, 2.998, 13.927], [1.709, 8.56, 14.718], [6.324, 8.515, 13.908], [0.124, 2.541, 11.525], [0.523, 4.814, 15.58], [9.063, 3.3, 11.472], [5.651, 2.393, 14.592], [6.522, 10.178, 17.699], [7.701, 3.247, 14.714], [8.774, 8.458, 14.122], [1.229, 10.352, 17.522], [1.475, 2.798, 12.93], [4.484, 1.759, 13.304]]}, "run_times": ["melt and quench of 2 cells with the learned potential PET-MAD, 64 runs (166 atoms): 3,699 to 5,642 s each on 4 vCPUs (AMD EPYC).", "r²SCAN relaxation in VASP, 128 runs (166 atoms): 1,316 to 18,866 s each on 16 vCPUs (AMD EPYC, Intel Xeon).", "HSE06 single point in VASP, 4 runs (166 atoms): 1,279 to 2,992 s each on 16 vCPUs (AMD EPYC, Intel Xeon)."]}